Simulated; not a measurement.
{"formula": "FeAs4", "space_group": "C2/c", "property": "Bader charges", "method": {"name": "r²SCAN, with Bader's analysis of the density", "program": "our DFT code", "known_error": "In our tests on over 100 crystals, our DFT code's and VASP's mean charges of an element differed by 0.01 e in the median, and by about 0.3 e at most, in perchlorates, where our DFT code's match a calculation with all the electrons."}, "notes": ["Sites are numbered by element in the order of the structure's list, and are given only where an element's atoms differ by 0.05 e or more.", "A Bader charge is not an oxidation state: in a salt it's usually smaller, and in an alloy it also counts how the atoms share the space.", "Our own script averages the atoms' charges, and gives any maximum of the density on a bond between two like atoms of a non-metal or metalloid to those atoms.", "The remaining notes are on the crystal's structure and ground state.", "r²SCAN puts the magnetic metals Cr, Fe and Co too low in energy beside many of their compounds, so one that has been made can seem unstable, most of all where that element is among its competing phases."], "caution": "The crystal's structure or ground state is in some doubt; see the notes after the results.", "values": {"mean_charges_e": {"Fe": 0.33, "As": -0.08}, "charges_of_unlike_sites_e": {"As1": -0.12, "As2": -0.05, "As3": -0.12, "As4": -0.04}, "mean_basin_volumes_Å3": {"Fe": 11.4, "As": 19.8}}, "structure": {"cell": {"a": 5.477, "b": 11.108, "c": 11.899, "beta": 92.05}, "sites": [["Fe", "4c", 0.25, 0.25, 0], ["Fe", "4e", 0, 0.5808, 0.25], ["As", "8f", 0.0348, 0.4027, 0.553], ["As", "8f", 0.0575, 0.107, 0.5224], ["As", "8f", 0.2034, 0.2302, 0.2029], ["As", "8f", 0.2059, 0.0671, 0.7178]], "relaxed_in": "r²SCAN", "starting_structure": "a guess, made by putting other elements into another crystal's structure, and relaxing or resizing it with learned potentials"}, "ground_state": {"method": "r²SCAN", "program": "our DFT code", "energy_above_hull_meV_per_atom": 17, "magnetic_order": "none"}, "notes_on_the_results": {"notes": ["The remaining notes are on the crystal's structure and ground state.", "In r²SCAN, a gap as narrow as this crystal's is often half the real one, or less."]}, "run_times": {"this_property": ["Our DFT code, r²SCAN single point with Bader charges (20 atoms, 147 k-points): 21 s on 16 vCPUs (AMD EPYC)."]}}